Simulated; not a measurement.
{"formula": "Fe3Al13", "space_group": "R3c", "property": "optical response and colour of a metal", "method": {"name": "r²SCAN", "program": "dft", "known_error": "In our tests on 21 metals, its reflectance near 633 nm missed the measured one by 4 percentage points in the median, but by 19 to 28 in copper, TiN and AuAl₂, and in an earlier test by 38 in VN."}, "notes": ["The spectrum is that of independent particles, without local fields or spin–orbit coupling. The free electrons' damping isn't calculated, but taken as 0.1 eV. The transitions between bands are smeared by 0.1 eV, and their lifetimes, which would smooth peaks and dips, are left out.", "A reflectance is a flat surface's at normal incidence, and the colour is that of its mirror reflection in daylight. They and ε are means over polarisations. The film is free-standing and has that mean ε, and the sunlight is AM1.5G. The sphere is far smaller than the wavelength, and a value for a range is a mean over photon energy. The dip is the lowest clear local minimum from 390 to 750 nm, and its place is only rough.", "The lowest plasmon is taken as the first energy at which ε₁ rises through zero with an ε₂ under 2, or under 5 if that zero is sharp. The strongest peak of energy loss can lie far higher. Over 8 eV ε₁ often grazes zero, so the plasmon can be many eV wide, and another zero could have counted. Its energy hasn't been tested against measurement.", "The remaining notes are on the crystal's structure and ground state.", "r²SCAN puts the magnetic metals Cr, Fe and Co too low in energy beside many of their compounds, so one that has been made can seem unstable, most of all where that element is among its competing phases."], "values": {"unscreened_plasma_energy_of_free_electrons_eV": 1.96, "least_unscreened_plasma_energy_over_polarisations_eV": 1.68, "polarisation_of_plasmon_and_onset": "along c", "lowest_plasmon_eV": 17.96, "interband_onset_eV": null, "reflectance_percent": {"450 nm": 54, "550 nm": 53, "633 nm": 56, "650 nm": 56}, "permittivity_at_633_nm": {"ε1": 9.2, "ε2": 29}, "dip_in_reflectance": {"wavelength_nm": 530, "reflectance_percent": 53}, "interband_ε2": {"0.5 eV": 53, "0.75 eV": 26, "1 eV": 31, "1.25 eV": 37, "1.5 eV": 31, "2 eV": 28, "3 eV": 27, "5 eV": 11}, "colour_CIELAB": {"L*": 78, "a*": 2, "b*": 0, "C*": 2}, "sunlight_absorbed_by_an_opaque_piece_percent": 44, "daylight_through_a_10_nm_film_percent": 17, "width_of_hyperbolic_range_eV": 0.0, "absorption_of_a_small_sphere_in_water_um2_per_um3": {"400 to 700 nm": 8.3, "700 to 1350 nm": 3.2}, "mean_interband_ε2_from_800_to_2500_nm": 34}, "structure": {"cell": {"a": 14.385, "c": 7.644}, "sites": [["Fe", "18b", 0.001, 0.1736, 0], ["Al", "6a", 0, 0, 0.4895], ["Al", "18b", 0.0012, 0.3611, 0.497], ["Al", "18b", 0.0317, 0.1818, 0.3317], ["Al", "18b", 0.1668, 0.3348, 0.0833], ["Al", "18b", 0.1743, 0.0292, 0.6693]], "relaxed_in": "r²SCAN", "starting_structure": "a calculated one from the Open Quantum Materials Database"}, "ground_state": {"method": "r²SCAN", "program": "dft", "energy_above_hull_meV_per_atom": 15, "magnetic_order": "none"}, "notes_on_the_results": {"notes": ["The free electrons' plasma energy is 1.96 eV (1.7 across c and 2.4 along c). The plasmon is given for light polarised along c, where the crystal conducts best. That polarisation's ε₁ first rises through zero at 0.75 eV, but with an ε₂ of 32 that is too damped to count as a plasmon. The lowest zero that is sharp, or has little loss, is the plasmon at 17.96 eV.", "Up to 8 eV, the mean ε₂ of the transitions between bands has a local peak of 37 at 1.3 eV. For light polarised along c, the ε₂ of the transitions between bands is already over 1 at 0.3 eV, the lowest energy that is looked at, so no onset is given. A clear window, in which it stays under 1 just above the plasmon, is looked for only where the plasmon lies under 5 eV.", "At 633 nm, depending on the polarisation, it reflects 55% across c and 58% along c, a contrast of 3 points.", "The absorption of a small sphere of it in water has no strong, clear peak between 0.5 and 5 eV, but rises to 34 μm² per μm³ by 5 eV. The sphere's plasmon needs ε₁ near −3.5 and a small ε₂.", "From 0.52 eV to 0.74 eV, ε₁ is negative for one polarisation and positive for another, and that is the widest of several such stretches. But to count as hyperbolic it has to be larger in size than ε₂ in both, and no such range is 0.05 eV wide. Within that stretch it comes nearest at 0.64 eV, where ε is 11 + 29i across c and −8.9 + 51i along c."]}, "run_times": {"this_property": ["r²SCAN single point with independent-particle optics (32 atoms, 135 k-points, 170 empty bands): 76 min on 16 vCPUs (AMD EPYC)."]}}